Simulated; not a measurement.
{"formula": "TmPd2Si2", "space_group": "I4/mmm", "property": "surface energy and work function", "of": {"face": "(1 0 1)", "termination": "half a plane of Tm, with Pd at 0.95 Å beneath it as cut"}, "method": {"name": "r²SCAN on a slab", "program": "our DFT code", "known_error": "In our r²SCAN tests, work functions were 0.2 eV too low on average and up to 0.7 (37 faces of 16 crystals), and five elements' mean surface energies within 21% of measurement; compounds' are untested."}, "notes": ["The surface stress is rough: in our test on one face of a metal, it went from 0.8 to 1.9 N/m with the mesh and the thickness.", "The cut leaves half of one plane on each side, and a face that ends in a whole plane can have very different values.", "The cut breaks 18.2 Tm–Pd (3.21 Å), 18.2 Tm–Si (3.12 Å), 9.1 Pd–Pd (2.90 Å) and 9.1 Pd–Si (2.44 Å) bonds per nm², for the two new faces together.", "The slab is bare and stoichiometric. A learned potential (PET-OMat) chose its cut and starting positions, from which r²SCAN relaxed it. A reconstruction may have been missed, and no other thickness was tried.", "The remaining notes are on the crystal's structure and ground state.", "Tm is calculated as trivalent, with its 4f electrons held in the core, so their moment and levels are left out. Its PAW file is pslibrary's, regenerated with an added f projector that was set by agreement with VASP."], "structure": {"cell": {"a": 4.098, "c": 9.902}, "sites": [["Tm", "2a", 0, 0, 0], ["Pd", "4d", 0, 0.5, 0.25], ["Si", "4e", 0, 0, 0.3842]], "relaxed_in": "r²SCAN", "starting_structure": "a calculated one from the Materials Project", "slab": {"atoms": 40, "thickness_A": 15.1, "surface_cell": {"a": 4.1, "b": 10.72, "gamma": 90.0}}}, "values": {"surface_energy_J_per_m2": 1.66, "work_function_eV": 3.61, "tensile_surface_stress_averaged_over_directions_N_per_m": 0.6, "outer_atoms_move_out_from_slab_middle_A": {"Tm": -0.41}}, "ground_state": {"method": "r²SCAN", "program": "our DFT code", "energy_above_hull_meV_per_atom": 0, "magnetic_order_without_4f_moments": "none"}, "notes_on_the_results": {"notes": ["Another cut of this face gives 1.66 J/m², as the mean of its two sides."]}, "run_times": {"this_property": ["The learned potential PET-OMat, first guess at the structure, which DFT may not use (5 atoms): 11 s on 4 vCPUs (AMD EPYC).", "The learned potential PET-OMat, screening and relaxations of candidate slabs, 4 runs (at most 112 atoms): from 28 s (1 face) to 2.1 min (12 faces) on 16 vCPUs (AMD EPYC), summing to 4.0 min.", "Our DFT code, r²SCAN relaxation in a fixed cell, 6 runs (cell with vacuum): from 14 s (15 atoms, 81 k-points, 5 steps) to 89 s (40 atoms, 36 k-points, 5 steps) on 16 vCPUs (AMD EPYC), summing to 5.2 min.", "Our DFT code, r²SCAN single point, 8 runs: from 20 s (10 atoms, 1,372 k-points) to 2.2 min (40 atoms, 84 k-points, cell with vacuum) on 16 vCPUs (AMD EPYC), summing to 7.9 min.", "Our DFT code, r²SCAN single point, 4 runs: from 18 s (5 atoms, 14×14×14 k-mesh) to 71 s (5 atoms, 2,548 k-points) on 4 vCPUs (AMD EPYC), summing to 3.2 min.", "Together these used 4.8 vCPU-hours.", "These runs were for 6 cuts of its faces together."]}}